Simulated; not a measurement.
{"material": "amorphous SiO₂/largely crystalline HfO₂ with an oxide layer of 50% C and 50% Dy", "family": "dipole layers between amorphous silica and largely crystalline hafnia", "design": {"dopant": "Dy", "codopant": "C", "share": 50}, "added_cations_1e14_per_cm2": {"C": 3.63, "Dy": 3.63}, "method": "Learned potentials made this structure. NEP89 quenched the two films, and PET-MAD relaxed them, and then, with every mass set to 25 u, melted the middle of the stack at 5000 K, held it at 3200 K for 4.5 ps, cooled it to 1400 K in 9 ps and then to 100 K, and relaxed it. r²SCAN in our DFT code at 500 eV (PAW, Γ point, dipole correction) then relaxed it for up to 12 steps, towards 0.12 eV/Å. Atoms tagged 0 stayed where the potentials put them, and those tagged 2 moved as one body. The undoped stacks' and crystalline oxides' values were calculated beforehand in our DFT code, with the same PAW files. A threshold shift is the vacuum step of a blank, which is the same stack with a layer of HfO₂, less this stack's. The learned potential is poor for open 4f shells, so it melted Y in place of Dy, and only the DFT relaxation tells the two apart. There Dy is trivalent, with its 4f electrons held in the core, so their levels are left out of the gap. In trials with C alone, no chain of bonds joined the silica to the hafnia in 12 of 16 cells. The shift of such a cell is that of two separate faces with the oxide between them, and not of a bonded gate stack. About half of the carbon was free CO₂.", "check_against_measurements": "This method missed its check: for six elements, differences between mean shifts were 0.32 V off, where 0.25 was allowed and predicting no change gives 0.44. That supports a large change's direction, and not its size. The other quantities are unchecked. No measured shift was compared for C. Measured with Dy alone, in other stacks: about −0.25 V from a 1 nm cap, of which an unknown share reached the interface (Van Elshocht et al., Journal of Vacuum Science and Technology B 27, 209, 2009).", "limits": "There is no silicon channel, gate metal or fixed charge, and the layer was put at the interface by hand. The potentials have no explicit long-range electrostatics. PET-MAD's energies favour large dipoles more than r²SCAN's do, so it probably exaggerates differences between layers. The slab's free faces can set its gap. The melt's height is fixed by an assumed volume for each oxide, which the added thickness mostly repeats.", "note": "This is one small glass. Its step scatters from glass to glass by 0.6 to 1.2 V, depending on the layer, so only the mean of many is a prediction. A state's shares are as our DFT code divides it among the atoms, and another division would give other shares.", "caution": "Some of these results are doubtful; see the notes after them.", "zero_of_the_shifts": "The blank only adds HfO₂ to HfO₂, which should shift nothing, yet its vacuum step lies 0.26 ± 0.05 V from that of the stack with no layer, for an unknown cause. So the zero of these shifts is unsure by about that much, and those from the blank were mostly more negative than the measured ones.", "threshold_shift_of_all_cells_V": {"mean": -0.302, "standard_error": 0.087, "cells": 124, "mean_from_the_stack_with_no_layer": -0.033}, "r2SCAN": {"vacuum_step_hafnia_less_silica_eV": -0.75, "slab_gap_eV": 3.808, "highest_filled_state_shares": {"O": 0.95, "Si": 0.0, "Hf": 0.0, "C": 0.01, "Dy": 0.03}, "lowest_empty_state_shares": {"O": 0.46, "Si": 0.0, "Hf": 0.54, "C": 0.0, "Dy": 0.0}, "threshold_shift_V": -1.178, "largest_force_left_eV_per_angstrom": 0.83, "dopants": {"C": {"effective_coordination_number": 2.7, "oxygen_bond_angstrom": 1.251, "share_of_its_oxygens_on_Si": 0.09, "share_of_its_oxygens_on_Hf": 0.36}, "Dy": {"effective_coordination_number": 6.1, "oxygen_bond_angstrom": 2.309, "share_of_its_oxygens_on_Si": 0.23, "share_of_its_oxygens_on_Hf": 0.64}}, "Si_O_Si_bridges": 45, "oxygens_on_one_Si": 6, "O_O_bonds": 0}, "structure_from_the_learned_potentials": {"cell_angstrom": [10.5, 10.5, 30.0], "elements": "O O O O Si O O Si Si Si O O Si O O O O Si Si O O O O O Si Si O Si O O O O O Si Si Si O Si Si Si Si O O O O O O Si O O O O O O O O O O Si Si Si O O Si O O Si O O O Si O O O O O Hf O O Hf O O O O Hf O O O O O O O Hf O Hf O Hf O O Hf O O Hf Hf Hf Hf O Hf Hf O O Hf O O Hf O O O O O O Hf Hf O Hf O O O O O Hf Hf Hf O O Hf O Hf O O Hf O O O O C O O C Dy O O O O Dy O O C O O O O C Dy Dy O", "tags": "1011010000011000100100010110010101111111100011011001010111101110100100012111122221221221111122111222111211122112121221212111211212122222122112221111111111111111111111", "positions_angstrom": [[0.3, 5.199, 14.508], [8.428, 9.501, 7.564], [1.182, 2.664, 9.839], [2.566, 4.206, 15.055], [6.46, 1.243, 6.088], [8.726, 6.658, 15.329], [7.334, 5.438, 5.805], [0.918, 10.482, 6.602], [5.293, 10.36, 8.332], [8.407, 6.592, 6.263], [3.147, 2.494, 6.171], [8.785, 5.282, 12.932], [6.43, 7.873, 11.014], [2.041, 4.934, 6.141], [6.105, 4.55, 8.055], [6.341, 0.931, 7.68], [5.212, 10.442, 9.926], [0.314, 2.493, 8.415], [7.405, 8.448, 8.26], [1.962, 9.649, 10.408], [0.814, 1.424, 7.324], [8.409, 8.034, 5.433], [5.873, 8.886, 7.871], [4.487, 5.106, 10.277], [0.693, 5.272, 7.009], [5.403, 0.003, 11.54], [5.874, 1.52, 12.011], [3.574, 0.929, 6.216], [9.287, 2.164, 8.808], [5.474, 2.816, 9.835], [3.861, 0.274, 7.692], [3.959, 10.203, 12.172], [2.281, 0.068, 5.704], [0.671, 9.371, 9.442], [1.166, 3.825, 14.269], [8.385, 5.292, 11.376], [7.242, 6.487, 11.342], [0.672, 6.407, 9.828], [9.187, 1.264, 10.157], [9.183, 5.318, 14.487], [2.358, 10.185, 11.921], [7.872, 6.982, 7.755], [10.147, 10.115, 5.653], [5.003, 0.852, 5.418], [6.334, 9.202, 11.988], [0.117, 7.916, 9.862], [0.218, 3.897, 7.674], [6.66, 2.461, 10.884], [1.889, 1.228, 11.971], [9.927, 5.966, 6.238], [1.153, 6.205, 8.236], [4.819, 7.54, 10.743], [7.592, 0.254, 5.427], [1.801, 9.352, 13.178], [3.555, 4.084, 8.182], [7.616, 1.233, 10.39], [2.148, 6.372, 10.651], [7.569, 3.846, 11.105], [0.932, 2.411, 11.48], [6.264, 4.364, 6.423], [3.756, 6.312, 11.019], [9.983, 10.392, 9.873], [9.826, 5.55, 10.476], [4.898, 4.13, 9.095], [9.862, 1.967, 11.471], [6.743, 2.852, 5.973], [3.355, 4.049, 6.556], [1.184, 3.566, 12.621], [0.94, 9.397, 7.806], [4.732, 4.597, 5.867], [8.635, 9.6, 5.955], [7.385, 8.466, 9.847], [4.523, 9.539, 22.767], [0.528, 5.69, 17.57], [0.877, 7.731, 15.861], [5.646, 6.756, 20.109], [10.22, 2.31, 19.923], [7.292, 0.792, 24.526], [1.994, 9.537, 22.561], [0.752, 2.539, 24.149], [7.291, 7.795, 24.538], [7.063, 1.891, 16.382], [7.291, 4.288, 24.533], [4.848, 4.293, 24.575], [4.059, 8.085, 18.456], [4.848, 7.787, 24.578], [4.527, 2.541, 22.762], [1.914, 0.138, 16.028], [8.655, 1.238, 20.913], [0.624, 0.392, 19.955], [5.474, 1.884, 19.915], [3.49, 8.215, 16.557], [5.997, 2.54, 24.155], [9.77, 9.538, 22.77], [9.749, 7.033, 17.094], [2.878, 6.353, 18.916], [7.247, 2.635, 20.371], [4.85, 0.792, 24.578], [7.243, 6.048, 22.578], [5.995, 9.539, 24.159], [7.872, 7.833, 20.866], [3.592, 8.142, 20.9], [1.153, 0.205, 17.932], [0.746, 6.04, 24.151], [3.577, 2.164, 19.875], [1.752, 9.26, 20.586], [0.659, 4.046, 20.288], [3.408, 7.789, 23.046], [5.991, 6.04, 24.159], [3.436, 4.348, 20.765], [7.789, 10.316, 14.344], [8.656, 7.791, 23.06], [2.35, 9.172, 18.689], [7.241, 9.541, 22.574], [4.566, 5.048, 19.058], [4.526, 6.041, 22.759], [10.104, 4.293, 24.58], [8.59, 2.714, 18.806], [2.045, 7.792, 24.525], [5.526, 9.285, 19.171], [9.772, 6.043, 22.766], [1.645, 5.721, 20.442], [5.926, 8.59, 20.889], [3.164, 0.601, 20.987], [3.412, 4.29, 23.043], [4.996, 6.34, 17.541], [8.476, 4.305, 20.97], [1.998, 2.542, 22.561], [3.087, 6.966, 14.315], [2.045, 4.286, 24.518], [2.221, 8.9, 15.107], [3.413, 0.79, 23.044], [8.659, 4.292, 23.058], [10.105, 0.791, 24.578], [9.774, 2.543, 22.766], [0.75, 9.537, 24.15], [0.783, 7.518, 20.551], [8.662, 0.791, 23.055], [2.045, 0.787, 24.514], [5.12, 6.041, 14.498], [7.596, 5.964, 20.102], [1.995, 6.046, 22.565], [10.102, 7.788, 24.582], [7.247, 2.545, 22.572], [0.529, 2.177, 18.012], [4.094, 6.336, 13.848], [3.466, 3.712, 18.118], [8.151, 6.239, 18.158], [7.009, 9.54, 14.694], [2.381, 6.024, 16.491], [4.888, 1.989, 15.96], [0.572, 2.631, 15.18], [5.951, 3.803, 16.678], [8.398, 4.219, 15.372], [9.204, 2.552, 16.623], [6.216, 8.751, 15.019], [8.293, 8.919, 16.864], [9.243, 9.582, 17.283], [9.549, 0.298, 17.041], [6.352, 4.378, 19.599], [10.184, 8.947, 17.993], [2.926, 1.189, 18.302], [5.982, 2.538, 16.334], [6.665, 5.76, 16.218], [2.79, 2.376, 16.411], [4.001, 5.909, 12.599]]}, "structure_after_r2SCAN": {"cell_angstrom": [10.5, 10.5, 30.0], "elements": "O O O O Si O O Si Si Si O O Si O O O O Si Si O O O O O Si Si O Si O O O O O Si Si Si O Si Si Si Si O O O O O O Si O O O O O O O O O O Si Si Si O O Si O O Si O O O Si O O O O O Hf O O Hf O O O O Hf O O O O O O O Hf O Hf O Hf O O Hf O O Hf Hf Hf Hf O Hf Hf O O Hf O O Hf O O O O O O Hf Hf O Hf O O O O O Hf Hf Hf O O Hf O Hf O O Hf O O O O C O O C Dy O O O O Dy O O C O O O O C Dy Dy O", "tags": "1011010000011000100100010110010101111111100011011001010111101110100100012111122221221221111122111222111211122112121221212111211212122222122112221111111111111111111111", "positions_angstrom": [[0.246, 5.035, 14.527], [8.428, 9.501, 7.564], [1.197, 2.59, 9.803], [2.473, 3.927, 14.7], [6.46, 1.243, 6.088], [8.683, 6.489, 15.302], [7.334, 5.438, 5.805], [0.918, 10.482, 6.602], [5.293, 10.36, 8.332], [8.407, 6.592, 6.263], [3.147, 2.494, 6.171], [8.855, 5.369, 12.818], [6.4, 7.885, 10.966], [2.041, 4.934, 6.141], [6.105, 4.55, 8.055], [6.341, 0.931, 7.68], [5.204, 10.458, 9.921], [0.314, 2.493, 8.415], [7.405, 8.448, 8.26], [1.972, 9.715, 10.308], [0.814, 1.424, 7.324], [8.409, 8.034, 5.433], [5.873, 8.886, 7.871], [4.499, 5.151, 10.226], [0.693, 5.272, 7.009], [5.379, 0.014, 11.539], [5.892, 1.518, 12.011], [3.574, 0.929, 6.216], [9.287, 2.164, 8.808], [5.442, 2.819, 9.85], [3.861, 0.274, 7.692], [3.92, 10.252, 12.145], [2.281, 0.068, 5.704], [0.653, 9.372, 9.422], [1.024, 3.662, 14.038], [8.37, 5.305, 11.295], [7.198, 6.479, 11.275], [0.662, 6.413, 9.811], [9.139, 1.218, 10.111], [9.138, 5.229, 14.386], [2.332, 10.156, 11.852], [7.872, 6.982, 7.755], [10.147, 10.115, 5.653], [5.003, 0.852, 5.418], [6.282, 9.191, 11.968], [0.118, 7.92, 9.861], [0.218, 3.897, 7.674], [6.651, 2.456, 10.87], [1.8, 1.181, 12.01], [9.927, 5.966, 6.238], [1.153, 6.205, 8.236], [4.799, 7.594, 10.614], [7.592, 0.254, 5.427], [1.759, 9.156, 12.958], [3.555, 4.084, 8.182], [7.567, 1.224, 10.32], [2.141, 6.387, 10.621], [7.566, 3.842, 11.078], [0.872, 2.338, 11.406], [6.264, 4.364, 6.423], [3.752, 6.363, 10.931], [9.931, 10.352, 9.83], [9.798, 5.551, 10.382], [4.898, 4.13, 9.095], [9.81, 1.896, 11.427], [6.743, 2.852, 5.973], [3.355, 4.049, 6.556], [1.051, 3.609, 12.395], [0.94, 9.397, 7.806], [4.732, 4.597, 5.867], [8.635, 9.6, 5.955], [7.401, 8.493, 9.845], [4.159, 9.284, 22.289], [0.408, 5.53, 17.708], [0.729, 7.499, 15.817], [5.357, 6.487, 19.792], [9.805, 2.039, 19.503], [6.928, 0.538, 24.048], [1.63, 9.282, 22.082], [0.388, 2.285, 23.671], [6.928, 7.54, 24.06], [6.933, 1.522, 15.545], [6.928, 4.033, 24.054], [4.485, 4.038, 24.097], [3.868, 7.911, 18.038], [4.485, 7.532, 24.1], [4.164, 2.287, 22.284], [1.729, -0.047, 15.678], [8.216, 0.967, 20.434], [0.389, 0.245, 19.581], [4.882, 2.1, 19.477], [3.491, 8.119, 16.111], [5.633, 2.285, 23.677], [9.407, 9.284, 22.291], [9.649, 6.898, 17.075], [2.724, 6.217, 18.504], [6.846, 2.422, 19.838], [4.486, 0.537, 24.1], [6.879, 5.793, 22.099], [5.632, 9.284, 23.68], [7.605, 7.611, 20.444], [3.292, 7.957, 20.426], [0.88, 0.086, 17.508], [0.383, 5.785, 23.673], [2.963, 2.025, 19.648], [1.469, 9.0, 20.088], [0.415, 3.649, 19.873], [3.045, 7.535, 22.568], [5.628, 5.786, 23.68], [3.04, 4.154, 20.284], [8.258, 9.166, 14.007], [8.292, 7.536, 22.582], [2.144, 9.053, 18.211], [6.878, 9.286, 22.095], [4.3, 4.79, 18.693], [4.162, 5.787, 22.28], [9.74, 4.039, 24.102], [8.157, 2.374, 18.292], [1.681, 7.538, 24.046], [5.316, 9.095, 18.806], [9.408, 5.788, 22.287], [1.233, 5.458, 19.721], [5.628, 8.335, 20.501], [2.917, 0.31, 20.538], [3.048, 4.036, 22.565], [4.858, 6.146, 17.254], [8.142, 3.978, 20.494], [1.635, 2.287, 22.082], [2.724, 6.633, 14.101], [1.682, 4.032, 24.04], [2.021, 8.642, 14.901], [3.05, 0.535, 22.566], [8.296, 4.037, 22.58], [9.741, 0.536, 24.1], [9.411, 2.289, 22.288], [0.387, 9.282, 23.672], [0.459, 7.278, 19.997], [8.298, 0.536, 22.577], [1.681, 0.533, 24.036], [4.695, 5.689, 14.594], [7.298, 5.727, 19.756], [1.632, 5.791, 22.087], [9.739, 7.533, 24.104], [6.884, 2.291, 22.093], [0.102, 1.958, 17.623], [3.855, 6.121, 13.774], [3.109, 3.817, 17.413], [8.001, 6.002, 17.892], [7.344, 8.539, 14.331], [2.267, 5.629, 16.239], [4.745, 1.65, 15.324], [0.374, 2.417, 14.806], [5.861, 3.402, 16.131], [8.272, 4.065, 15.067], [8.939, 2.254, 16.153], [6.416, 7.884, 14.613], [7.987, 8.676, 16.789], [8.97, 9.388, 17.008], [9.311, 0.006, 16.491], [6.186, 4.216, 18.93], [9.926, 8.871, 17.805], [2.556, 1.209, 17.923], [5.863, 2.186, 15.656], [6.544, 5.469, 16.044], [2.752, 2.111, 15.939], [4.11, 5.989, 12.485]]}, "notes_on_the_results": {"known_limit": "Where our DFT code holds a lanthanide's 4f shell in the core, it uses pslibrary's PAW files with an added f projector. That projector was set by agreement with VASP, so a repeat in VASP isn't wholly independent. "}, "run_times": ["melt and quench of 2 cells with the learned potential PET-MAD, 64 runs (166 atoms): 3,417 to 6,874 s each on 4 vCPUs (AMD EPYC, Intel Xeon).", "r²SCAN relaxation in our DFT code, 124 runs (166 atoms): 164 to 922 s each on 16 vCPUs (AMD EPYC, Intel Xeon).", "HSE06 single point in our DFT code, 4 runs (166 atoms): 474 to 797 s each on 16 vCPUs (AMD EPYC, Intel Xeon)."]}